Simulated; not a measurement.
{"formula": "Ba2ZnB6O12", "space_group": "P-1", "property": "lattice thermal conductivity", "of": {"temperature_K": 300}, "method": {"name": "the phonons' Boltzmann equation with three-phonon, four-phonon and isotope scattering, and wave-like tunnelling between branches, on forces from r²SCAN", "program": "The DFT code, phono3py 4.13 and FourPhonon 1.3, with our own scripts for the force constants", "known_error": "Our test against measurement left out runs that failed such a check."}, "notes": ["An element's sites are numbered in the order in which the structure lists them.", "Wavevectors q are in the reciprocal axes of the conventional cell.", "The remaining notes are on the crystal's structure and ground state.", "The gap in r²SCAN is typically 20 to 30% too narrow, by our tests."], "caution": "Some of these results are doubtful; see the notes after them.", "structure": {"cell": {"a": 7.163, "b": 7.203, "c": 11.794, "alpha": 96.45, "beta": 94.33, "gamma": 119.74}, "sites": [["Ba", "2i", 0.1544, 0.3182, 0.4467], ["Ba", "2i", 0.2364, 0.4192, 0.7915], ["Zn", "2i", 0.3927, 0.8626, 0.086], ["B", "2i", 0.1226, 0.0488, 0.132], ["B", "2i", 0.1338, 0.8232, 0.8811], ["B", "2i", 0.2498, 0.4292, 0.1238], ["B", "2i", 0.2501, 0.9204, 0.3753], ["B", "2i", 0.3615, 0.8275, 0.6299], ["B", "2i", 0.4957, 0.2167, 0.6308], ["O", "2i", 0.0387, 0.3879, 0.1279], ["O", "2i", 0.0537, 0.8904, 0.3813], ["O", "2i", 0.0888, 0.9861, 0.8679], ["O", "2i", 0.1477, 0.8778, 0.1267], ["O", "2i", 0.1948, 0.6301, 0.6276], ["O", "2i", 0.2894, 0.2601, 0.1345], ["O", "2i", 0.2943, 0.7512, 0.3713], ["O", "2i", 0.3303, 0.0062, 0.6373], ["O", "2i", 0.3374, 0.86, 0.9054], ["O", "2i", 0.4127, 0.6174, 0.1072], ["O", "2i", 0.4266, 0.1296, 0.3756], ["O", "2i", 0.4612, 0.3799, 0.6265]], "relaxed_in": "r²SCAN", "starting_structure": "a measured one from the Crystallography Open Database"}, "values": {"conductivity_W_per_m_K": null}, "ground_state": {"method": "r²SCAN", "program": "dft", "energy_above_hull_meV_per_atom": 11, "magnetic_order": "none"}, "notes_on_the_results": {"notes": ["The conductivity isn't settled, since the mesh of phonons is too coarse for it.", "The solution itself came to 1.49 W/(m K), as a mean over directions. That and the figures below may be far off, and count as no values. The force constants were fitted to the forces in 142 randomly displaced supercells, with Born charges found by perturbation theory with r²SCAN.", "By direction, the solution came to 1.98 W/(m K) along a, 1.80 along b and 0.70 along c, and its principal values are 0.62, 1.80 and 2.05. The lowest lies 4° from the normal to a and b. These values by direction aren't settled, since the mesh of phonons is too coarse for them.", "The heat capacity is 2.01 MJ/(m³ K). In displacements as large as classical thermal motion's, the cubic forces are 13% of the harmonic ones. The strongest bonds set that figure, which says little of a loosely held atom. Over all the modes, most of which carry little heat, the phonons' widths are on average 4.7% of their frequencies, and would be 2.5% without four-phonon scattering. Four-phonon collisions make 22% of the scattering of those that carry the heat.", "Half of the heat is carried by phonons below 46 cm⁻¹, and nine tenths below 85, in a spectrum that reaches 1537 and whose widest gap runs from 793 to 963. Half is carried by free paths of over 19 nm, in modes that hold 0.60% of the heat capacity. Half is carried by phonons that are faster than 2.4 km/s, and half by those that live longer than 6.8 ps. These medians follow whichever modes still carry the heat, so more scattering can raise them.", "By frequency, in steps of 20 cm⁻¹ from zero, the shares of the heat are 7, 34, 33, 14, 3, 2 and 1%, with 5% above 140. By branch, counted from the lowest at each wavevector, the first 6 carry 14, 35, 12, 9, 8 and 4%, and the other 120 together 17%.", "These are the 8 modes with the largest shares of the heat on this mesh of 105 wavevectors, each with its number of equivalent wavevectors, its frequency, speed and lifetime, and their joint share: branch 2 at q = (1/7, −1/5, 0), ×2, 31 cm⁻¹, 3.1 km/s, 22 ps, 5.3%; branch 2 at q = (1/7, 0, 0), ×2, 25 cm⁻¹, 3.2 km/s, 25 ps, 4.8%; branch 3 at q = (1/7, 0, 0), ×2, 46 cm⁻¹, 5.1 km/s, 9.0 ps, 4.5%; branch 2 at q = (1/7, 0, −1/3), ×2, 31 cm⁻¹, 2.9 km/s, 18 ps, 3.5%; branch 2 at q = (0, 0, 1/3), ×2, 18 cm⁻¹, 2.0 km/s, 31 ps, 3.4%; branch 2 at q = (0, 1/5, 0), ×2, 36 cm⁻¹, 3.1 km/s, 13 ps, 2.9%; branch 4 at q = (1/7, 0, −1/3), ×2, 46 cm⁻¹, 3.7 km/s, 8.8 ps, 2.8%; branch 2 at q = (0, 1/5, −1/3), ×2, 35 cm⁻¹, 2.9 km/s, 11 ps, 2.3%. The modes nearest Γ also stand for the longer waves that the mesh misses, so their shares, and those of the lowest frequencies, depend on the mesh. The four-phonon rates are sampled at random, so the lifetime and share of a mode that is scattered mostly that way can be far off.", "It would be 29% higher without four-phonon scattering, 1% higher with one isotope of each element, and the same by relaxation times, which treat every collision as resisting the flow. Tunnelling between modes gives 21% of it, or 0.32 W/(m K), which is left out of the shares of the heat above. Our own correction for the longest sound waves, which phono3py's mesh samples poorly, gives 16% of the conductivity. In grains of 100 nm, whose walls scatter every phonon, it is 1.23 W/(m K), or 83% as much. That includes 0.32 W/(m K) of tunnelling, which was calculated again with the walls' scattering added to the modes' widths. Of the heat in those grains, tunnelling aside, half is carried below 48 cm⁻¹ and nine tenths below 99, and the lowest three branches carry 55%. Tunnelling isn't calculated again for the mean values without four-phonon scattering and with one isotope of each element, but is held at 0.32 W/(m K).", "By the fitted force constants, the lowest optical mode at Γ is 44 cm⁻¹, moving the atoms mostly along a, with 40% of its kinetic energy on Ba (35% on Ba1), 35% on O, 13% on Zn and 11% on B; and the lowest mode of the waves that double the cell, at q = (0, 0, 1/2), is 20 cm⁻¹, with 58% of its kinetic energy on Ba (40% on Ba1 and 18% on Ba2) and 30% on O. Under 40 cm⁻¹ the fit can be off by tens of cm⁻¹, and can hide a weak instability. A mode can be low because its atoms are heavy, so these shares needn't show which atom is held most loosely.", "At 300 K its phonons are strongly damped. Heat then also shifts their frequencies, which is left out, and can change the value by a third or more. The widths and the four-phonon share may be too high, and the conductivity too low, since the crystal has stiff bonds, with phonons up to 1537 cm⁻¹, and where such bonds swing, as in a molecular ion, this method can overstate four-phonon scattering.", "A separate calculation of its harmonic spectrum, by frozen waves, found no imaginary mode at its own wavevectors."]}, "run_times": {"this_property": ["Drawing of randomly displaced supercells: 9 s on 4 vCPUs (Intel Xeon).", "r²SCAN single point, 138 runs: from 8 s (126 atoms, 2 k-points) to 40 s (210 atoms, 4 k-points) on 16 vCPUs (AMD EPYC), summing to 34 min.", "r²SCAN single point, 8 runs (126 atoms, 1 k-point): 14 to 17 s each on 4 vCPUs (AMD EPYC), summing to 2.0 min.", "r²SCAN DFPT permittivity and Born charges with their ground state (42 atoms, 24 k-points, further k-points of its own for the field's response): 44 s on 16 vCPUs (AMD EPYC).", "phono3py and FourPhonon, phonon Boltzmann transport with three-phonon scattering and randomly sampled four-phonon processes, after a fit of force constants to given forces (42 atoms, 105 three-phonon q-points): 72 min on 16 vCPUs (AMD EPYC).", "Together these used 28 vCPU-hours."]}}